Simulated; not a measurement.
{"formula": "C28H28CoN2O12", "space_group": "P-1", "property": "refractive index and optical absorption", "method": {"name": "r²SCAN+rVV10 by independent particles, moved to HSE06's gap, without excitons, local fields, phonons or spin–orbit coupling", "program": "dft", "known_error": "We have no test on magnets, and in our tests on 54 other crystals with direct gaps over 1.2 eV, it missed the refractive index measured below the gap by 3% on average."}, "notes": ["The onsets share the error of HSE06's gap. In our tests on 44 magnetic insulators of 3d metals, HSE06 missed the measured gap, mostly an edge of absorption, by 0.7 eV on average, and was usually too wide.", "Coordinates of k are in the reciprocal axes of the conventional cell.", "The remaining notes are on the crystal's structure and ground state.", "Without a U, the gap in r²SCAN+rVV10 of a compound with moments on an open d shell can be several times too narrow.", "r²SCAN+rVV10 can choose the wrong magnetic order, or give one to a crystal that really has none."], "caution": "Some of these results are doubtful; see the notes after them.", "values": {"refractive_index_at_long_wavelengths": 1.77, "electronic_permittivity": 3.13, "refractive_index_at_589_nm": 1.81, "refractive_index_at_589_nm_by_polarisation": {"at 21° from a": 1.57, "at 44° from b": 1.86, "at 46° from c": 1.97}, "birefringence_at_long_wavelengths": 0.351, "birefringence_at_589_nm": 0.4, "abbe_number": 25, "onset_of_direct_absorption_at_1_per_μm_eV": 3.26, "onset_above_band_gap_eV": 0.01, "onset_of_direct_absorption_at_10_per_μm_eV": 5.05, "direct_absorption_at_589_nm_per_μm": 0, "efficiency_of_an_ideal_solar_cell_0.5_μm_thick_by_direct_absorption_percent": 1.7}, "structure": {"cell": {"a": 7.37, "b": 7.73, "c": 10.75, "alpha": 89.87, "beta": 82.28, "gamma": 85.03}, "sites": [["N", "2i", 0.4701, 0.7605, 0.1957], ["H", "2i", 0.0081, 0.8609, 0.7937], ["H", "2i", 0.0658, 0.6196, 0.1044], ["H", "2i", 0.0833, 0.1522, 0.4823], ["H", "2i", 0.0989, 0.4186, 0.1027], ["H", "2i", 0.1439, 0.7481, 0.8676], ["H", "2i", 0.1918, 0.3786, 0.3371], ["H", "2i", 0.1996, 0.4495, 0.7934], ["H", "2i", 0.2703, 0.8902, 0.5313], ["H", "2i", 0.3091, 0.6752, 0.6509], ["H", "2i", 0.349, 0.2171, 0.9684], ["H", "2i", 0.4051, 0.5112, 0.2314], ["H", "2i", 0.4195, 0.1033, 0.3866], ["H", "2i", 0.441, 0.4205, 0.9477], ["H", "2i", 0.4536, -0.0104, 0.8314], ["Co", "1a", 0, 0, 0], ["C", "2i", 0.0792, 0.1393, 0.7342], ["C", "2i", 0.1359, 0.2658, 0.5185], ["C", "2i", 0.1371, 0.2832, 0.6477], ["C", "2i", 0.1987, 0.3932, 0.4368], ["C", "2i", 0.1971, 0.434, 0.6935], ["C", "2i", 0.2588, 0.562, 0.6122], ["C", "2i", 0.2621, 0.543, 0.4825], ["C", "2i", 0.331, 0.6788, 0.3973], ["C", "2i", 0.3335, 0.8503, 0.4376], ["C", "2i", 0.3764, 0.7867, 0.9848], ["C", "2i", 0.4002, 0.639, 0.2729], ["C", "2i", 0.4132, 0.9708, 0.3569], ["C", "2i", 0.4814, 0.9235, 0.2355], ["C", "2i", 0.4734, 0.2812, 0.9371], ["O", "2i", 0.0126, 0.7907, 0.8725], ["O", "2i", 0.0378, 0.0026, 0.6862], ["O", "2i", 0.0798, 0.1648, 0.8513], ["O", "2i", 0.1617, 0.5244, 0.0911], ["O", "2i", 0.269, 0.9132, 0.0309], ["O", "2i", 0.3786, 0.7162, 0.8798]], "relaxed_in": "r²SCAN+rVV10", "starting_structure": "a measured one from the Crystallography Open Database"}, "ground_state": {"method": "r²SCAN+rVV10", "program": "dft", "energy_above_hull_meV_per_atom": 163, "magnetic_order": "ferromagnetic", "kind_of_order_is_decided_in_this_method": false}, "notes_on_the_results": {"notes": ["Every transition is moved up by 1.85 eV, which makes the least direct gap 3.25 eV, as in HSE06. That is also its band gap.", "The transition across r²SCAN+rVV10's least direct gap, at the zone-boundary point k = (0, 0.5, 0), is weak: its Kane energy 2|p|²/m is 0.07 eV, as a mean over polarisations. The first transition at that point whose mean Kane energy is 1 eV or more lies 1.88 eV higher.", "Some polarisation reaches 1 per μm at 3.25 eV, but from 4.45 to 4.66 eV none does, and only at 5.05 eV do they all. The first polarisation lies at 42° from c and the last at 17° from a, 86° apart. In between, the strongest absorption falls back to 0.23 per μm, at 4.64 eV.", "Up to 10 eV, the mean ε₂, smoothed by 0.1 eV, has 5 peaks, of which the lowest in energy and the most prominent are 0.16 at 4.2 eV, 4.0 at 5.2 eV, 3.6 at 5.8 eV and 3.4 at 7.0 eV.", "The shift exceeds the gap that it corrects, so the strength of the absorption near the edge is uncertain. Where that absorption is strong, the index is uncertain too, even at long wavelengths. In a magnet one shift for all transitions is crude, and those within an ion's own shell, which colour many such crystals, are missing. Local fields would lower the index and the absorption most for light polarised perpendicular to its chains.", "A weaker band lies below the main absorption, and the onset at 1 per μm may be either's.", "The remaining notes are on the crystal's structure and ground state.", "Its volume ends 5% smaller than in the measured structure from which it began. The calculation leaves out thermal and zero-point expansion.", "The magnetic order is undecided, since the lowest states are too close to rank with confidence. The spins lie 7.4 Å or more apart and hardly couple, so they would be paramagnetic at all but the lowest temperatures."]}, "run_times": {"this_property": ["HSE06 single point with band energies (71 atoms, 12 k-points, bands at 6 k-points, spin-polarised): 1.7 min on 32 vCPUs (AMD EPYC).", "r²SCAN+rVV10 single point with independent-particle optics, with its SCF unconverged, 2 runs (71 atoms, 90 k-points, spin-polarised): 12 min (1 k-point for the optics, 88 empty bands) and 14 min (162 empty bands) on 16 vCPUs (AMD EPYC).", "r²SCAN+rVV10 single point with independent-particle optics, 2 runs (71 atoms, 90 k-points, spin-polarised): 6.2 min (1 k-point for the optics, 88 empty bands) and 83 min (162 empty bands, k·p interpolation between the k-points) on 16 vCPUs (AMD EPYC).", "Together these used 32 vCPU-hours."]}}